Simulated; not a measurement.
{"formula": "CsCoF6", "space_group": "C2/m", "property": "electric field gradients and quadrupole couplings", "method": {"name": "r²SCAN+U (U = 2.3 eV on Co)", "program": "dft", "known_error": "In our tests on 74 crystals, none a known magnet or with a U, 83 quadrupole couplings lay typically 10% from the measured ones, but small ones can be far off, and in four salts with nearly degenerate d orbitals Fe's Mössbauer splittings were mostly 1.6 to 3 times too large."}, "notes": ["The gradients are for atoms at rest. Vzz is the tensor's principal value of largest size. A coupling is the size of eQVzz/h, for the isotope's tabulated quadrupole moment Q (Stone, IAEA, INDC(NDS)-0833, 2021). A site's number counts its element's sites in the structure's order.", "The gradients are those of the magnetic state, whose order, uneven filling of the orbitals or slight distortion can give a site a gradient or an asymmetry that the structure's symmetry forbids. Where it makes a site's atoms differ, the largest is given. An NQR line leaves out the hyperfine field of that order, which would split it.", "The remaining notes are on the crystal's structure and ground state.", "In our tests on five chlorides and bromides, the gap in r²SCAN with a U was up to 1.5 eV too narrow. We have tested no fluoride, whose gap may be several eV too narrow.", "r²SCAN+U can choose the wrong magnetic order, or give one to a crystal that really has none.", "With a U, an order of the d orbitals can distort a crystal far more than it really does."], "caution": "The crystal's structure or ground state is in some doubt; see the notes after the results.", "values": {"sites": {"Cs": {"Vzz_1e21_V_per_m2": 4.44, "asymmetry": 0.39, "isotope": "133Cs", "quadrupole_coupling_size_MHz": 0.368, "highest_NQR_line_MHz": 0.078}, "Co": {"Vzz_1e21_V_per_m2": 18.8, "asymmetry": 0.01, "Vzz_axis": "at 45° to its shortest bond (to F)", "isotope": "59Co", "quadrupole_coupling_size_MHz": 190, "highest_NQR_line_MHz": 40.8}, "F1": {"Vzz_1e21_V_per_m2": 22.1, "asymmetry": 0.29}, "F2": {"Vzz_1e21_V_per_m2": 21.5, "asymmetry": 0.16}}}, "structure": {"cell": {"a": 9.983, "b": 5.535, "c": 6.098, "beta": 125.09}, "sites": [["Cs", "2a", 0, 0, 0], ["Co", "2d", 0, 0.5, 0.5], ["F", "4i", 0.4154, 0, 0.6864], ["F", "8j", 0.1398, 0.2778, 0.7102]], "relaxed_in": "r²SCAN+U (U = 2.3 eV on Co)", "starting_structure": "a calculated one, made by putting other elements into a structure from the Materials Project or the Crystallography Open Database and relaxing it with the learned potential PET-OMat"}, "ground_state": {"method": "r²SCAN+U", "program": "dft", "energy_above_hull_meV_per_atom": 0, "magnetic_order": "antiferromagnetic"}, "notes_on_the_results": {"notes": ["By Löwdin's projections, Co's d orbitals hold 6.70 electrons, and dxy + dx²−y² − (dxz + dyz)/2 − dz² is +0.54, with z along the axis of Vzz. These counts move charge from anions to cations, so they compare only between sites with like neighbours, and to about 0.03 electron. A positive imbalance makes Vzz more positive, but uneven p orbitals, which aren't counted, often outweigh it.", "The remaining notes are on the crystal's structure and ground state.", "The crystal's relaxation began in space group R-3m with 8 atoms in the primitive cell, and didn't keep that symmetry.", "The electrons with a U may settle in several states, and this is the lowest that a search found in this cell."]}, "run_times": {"this_property": ["r²SCAN+U single point with electric field gradients (16 atoms, 144 k-points, spin-polarised): 80 s on 16 vCPUs (Intel Xeon).", "r²SCAN+U single point (16 atoms, 144 k-points, spin-polarised): 61 s on 16 vCPUs (Intel Xeon).", "Together these used 38 vCPU-minutes."]}}